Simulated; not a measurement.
{"formula": "SmNi4Si", "space_group": "Cmmm", "property": "plasma frequency and Fermi velocity", "method": {"name": "r²SCAN", "program": "Our DFT code and BoltzTraP2 26.3.1", "known_error": "In our tests on 28 metals, its plasma frequencies missed the measured ones by 13% in the median and were mostly too high, most of all in the magnets Fe and FeSn, at 1.7 and 2.6 times the measured."}, "notes": ["BoltzTraP2 interpolated the bands from 1041 irreducible k-points. The sums over the Fermi surface are at 300 K, without spin–orbit coupling. The plasma frequency is Drude's, unscreened. All electrons are taken to have one mean free path λ, which isn't calculated. Correlations that make electrons heavier are left out.", "The remaining notes are on the crystal's structure and ground state.", "Sm is calculated as trivalent, with its 4f electrons held in the core, so their moment and levels are left out. Its PAW file is pslibrary's, regenerated with an added f projector that was set by agreement with VASP."], "values": {"plasma_frequency_eV": 4.35, "rms_fermi_velocity_1e5_m_per_s": 4.03, "resistivity_times_mean_free_path_1e-16_ohm_m2": 11.3, "lowest_plasma_frequency_eV": 3.76, "highest_plasma_frequency_eV": 4.94, "resistivity_times_mean_free_path_along_best_axis_1e-16_ohm_m2": 9.74, "resistivity_times_mean_free_path_along_worst_axis_1e-16_ohm_m2": 15.2}, "structure": {"cell": {"a": 5.086, "b": 8.167, "c": 3.922}, "sites": [["Sm", "2a", 0, 0, 0], ["Ni", "4f", 0.25, 0.25, 0.5], ["Ni", "4i", 0, 0.342, 0], ["Si", "2c", 0.5, 0, 0.5]], "relaxed_in": "r²SCAN", "starting_structure": "a calculated one from the Materials Project"}, "ground_state": {"method": "r²SCAN", "program": "our DFT code", "energy_above_hull_meV_per_atom": 0, "magnetic_order_without_4f_moments": "none"}, "notes_on_the_results": {"notes": ["The plasma frequency is 4.94 eV along b, 4.28 along c and 3.76 along a, with a root mean square of 4.35. On their own k-mesh, these sums have 0.61 states per eV and atom at the Fermi level.", "The resistivity times λ is 9.74 × 10⁻¹⁶ Ω m² along b, 10.3 along c and 15.2 along a, with a harmonic mean of 11.3."]}, "run_times": {"this_property": ["Our DFT code, r²SCAN single point with band energies, 3 runs (6 atoms, 576 k-points): from 14 s (bands at 161 k-points) to 21 s (bands at 320 k-points) on 4 vCPUs (AMD EPYC), summing to 53 s.", "Our DFT code, r²SCAN single point with band energies, 2 runs (6 atoms, 576 k-points): 8 s (bands at 406 k-points) and 14 s (bands at 1,041 k-points) on 16 vCPUs (AMD EPYC).", "BoltzTraP2, band interpolation and Boltzmann transport, 3 runs (6 atoms, 6 bands): from 5 s (161 irreducible k-points) to 11 s (1,041 irreducible k-points) on 4 vCPUs (AMD EPYC), summing to 23 s.", "Together these used 11 vCPU-minutes."]}}